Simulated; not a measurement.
{"formula": "CaCd2Cl6", "space_group": "R3", "property": "Bader charges", "method": {"name": "r²SCAN+rVV10, with Bader's analysis of the density", "program": "our DFT code", "known_error": "In our tests on over 100 crystals, our DFT code's and VASP's mean charges of an element differed by 0.01 e in the median, and by about 0.3 e at most, in perchlorates, where our DFT code's match a calculation with all the electrons."}, "notes": ["A Bader charge is not an oxidation state: in a salt it's usually smaller, and in an alloy it also counts how the atoms share the space.", "Our own script averages the atoms' charges, and gives any maximum of the density on a bond between two like atoms of a non-metal or metalloid to those atoms.", "The remaining notes are on the crystal's structure and ground state.", "The gap of a halide in r²SCAN+rVV10 is typically 25 to 35% too narrow, by our tests."], "values": {"mean_charges_e": {"Ca": 1.6, "Cd": 1.23, "Cl": -0.68}, "mean_basin_volumes_Å3": {"Ca": 13.2, "Cd": 15.9, "Cl": 31.0}}, "structure": {"cell": {"a": 6.656, "c": 18.138}, "sites": [["Ca", "3a", 0, 0, 0], ["Cd", "3a", 0, 0, 0.3113], ["Cd", "3a", 0, 0, 0.5012], ["Cl", "9b", 0.0051, 0.326, 0.9043], ["Cl", "9b", 0.0222, 0.6575, 0.0724]], "relaxed_in": "r²SCAN+rVV10", "starting_structure": "a calculated one from the Alexandria database"}, "ground_state": {"method": "r²SCAN+rVV10", "program": "our DFT code", "energy_above_hull_meV_per_atom": 43, "magnetic_order": "none"}, "run_times": {"this_property": ["Our DFT code, r²SCAN+rVV10 single point with Bader charges (9 atoms, 196 k-points): 49 s on 4 vCPUs (Intel Xeon)."]}}